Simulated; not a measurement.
{"formula": "Ag2PdBr8", "space_group": "C2/m", "property": "electric field gradients and quadrupole couplings", "method": {"name": "r²SCAN+rVV10", "program": "dft", "known_error": "In our tests on 74 crystals, 83 quadrupole couplings of various elements lay typically 10% from the measured ones, and within 25% four times in five, though small ones can be far off."}, "notes": ["The gradients are for atoms at rest. Vzz is the tensor's principal value of largest size. A coupling is the size of eQVzz/h, for the isotope's tabulated quadrupole moment Q (Stone, IAEA, INDC(NDS)-0833, 2021). A site's number counts its element's sites in the structure's order."], "caution": "Some of these results are doubtful; see the notes after them.", "structure": {"cell": {"a": 10.761, "b": 10.017, "c": 6.828, "beta": 113.5}, "sites": [["Ag", "4i", 0.1464, 0, 0.5675], ["Pd", "2a", 0, 0, 0], ["Br", "4i", 0.2404, 0, 0.2729], ["Br", "4i", 0.4086, 0, 0.8245], ["Br", "8j", 0.0653, 0.1764, 0.8028]], "relaxed_in": "r²SCAN+rVV10", "starting_structure": "a calculated one from the Alexandria database"}, "values": {"sites": {"Ag": {"Vzz_1e21_V_per_m2": 9.77, "asymmetry": 0.55}, "Pd": {"Vzz_1e21_V_per_m2": null}, "Br1": {"Vzz_1e21_V_per_m2": 46.0, "asymmetry": 0.86, "Vzz_axis": "towards a neighbouring Pd", "isotope": "79Br", "quadrupole_coupling_size_MHz": 343, "highest_NQR_line_MHz": 192}, "Br2": {"Vzz_1e21_V_per_m2": 94.2, "asymmetry": 0.1, "Vzz_axis": "towards a neighbouring Br", "isotope": "79Br", "quadrupole_coupling_size_MHz": 703, "highest_NQR_line_MHz": 352}, "Br3": {"Vzz_1e21_V_per_m2": 51.2, "asymmetry": 0.38, "Vzz_axis": "towards a neighbouring Pd", "isotope": "79Br", "quadrupole_coupling_size_MHz": 382, "highest_NQR_line_MHz": 195}}}, "ground_state": {"method": "r²SCAN+rVV10", "program": "dft", "energy_above_hull_meV_per_atom": 82, "magnetic_order": "none"}, "notes_on_the_results": {"notes": ["In 10²¹ V/m², Vzz comes out as +1.8 (asymmetry 0.67) at Pd. That isn't given as a value, since it's what is left of large parts that cancel, on which our codes have disagreed.", "By Löwdin's projections, Br1's p orbital along the axis of Vzz holds 1.50 electrons, and the two across it 1.88 each on average; Br2's p orbital along the axis of Vzz holds 1.18 electrons, and the two across it 1.97 each on average; Br3's p orbital along the axis of Vzz holds 1.48 electrons, and the two across it 1.91 each on average. These counts move charge from anions to cations, so they compare only between sites with like neighbours, and to about 0.03 electron. In our tests such counts followed large changes of a gradient, but not always those of about 10%.", "Where the asymmetry is near 1, Vzz's sign and axis say little.", "The remaining notes are on the crystal's structure and ground state.", "The crystal's relaxation moved far from the starting structure.", "In our tests on compounds of Rh, Ir, Pd, Pt or Au with oxygen or a halogen, so narrow a gap in r²SCAN+rVV10 was typically 45 to 65% narrower than HSE06's, which may itself be too wide."]}, "run_times": {"this_property": ["r²SCAN+rVV10 single point with electric field gradients (11 atoms, 120 k-points): 7 s on 16 vCPUs (Intel Xeon).", "r²SCAN+rVV10 single point (11 atoms, 120 k-points): 12 s on 16 vCPUs (Intel Xeon).", "Together these used 5.1 vCPU-minutes."]}}